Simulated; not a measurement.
{"formula": "Fe3Ni3Pt2", "space_group": "Pmmm", "property": "magnetocrystalline anisotropy and orbital moments", "method": {"name": "r²SCAN with spin–orbit coupling, in the projected form, by second variation, summed by tetrahedra", "program": "dft", "known_error": "On 20 ferromagnetic metals in our tests, given their measured structures and orders, it had the measured easy direction for 16 and the anisotropy constant within a factor of two for 10, but another order can reverse its sign. r²SCAN has no unique form for spins that can tilt. On 60 random magnets with small cells, in the DFT code but with smearing, older PAW data and coarser k-meshes, the spin–orbit part in its multicollinear form, which we trust less, differed from the projected form's by a median of 21%, and had the other sign for 6. In the projected form, second variation came within 10% of self-consistent runs for 56 of the 58 of those that had both."}, "notes": ["The anisotropy field is 2K/M, the magnetic hardness is √(K/μ₀M²), and the bound on the energy product is for a coercivity as large as that field.", "With so heavy an element, second variation can be a third off a self-consistent result.", "The anisotropy is for 0 K, and includes the dipolar energy. We haven't tested the orbital moments against measurements.", "An element's sites are numbered as they come in the structure.", "The remaining notes are on the crystal's structure and ground state.", "r²SCAN can give a metal moments that are too large, or that the real one lacks, and can choose the wrong order."], "structure": {"cell": {"a": 3.664, "b": 3.684, "c": 7.379}, "sites": [["Fe", "1a", 0, 0, 0], ["Fe", "2s", 0.5, 0, 0.2535], ["Ni", "1c", 0, 0, 0.5], ["Ni", "1f", 0.5, 0.5, 0], ["Ni", "1h", 0.5, 0.5, 0.5], ["Pt", "2r", 0, 0.5, 0.2533]], "relaxed_in": "r²SCAN", "starting_structure": "a calculated one from the Materials Project"}, "values": {"anisotropy_constant_MJ_per_m3": 2.65, "anisotropy_energy_meV_per_magnetic_atom": 0.27, "easy_axis": "b", "hard_axis": "a", "direction_is_clear_of_the_k_point_error": true, "anisotropy_field_T": 4.6, "magnetic_hardness_parameter": 1.25, "bound_on_the_energy_product_kJ_per_m3": 421, "spin_magnetisation_T": 1.45, "orbital_moments_μB": {"spins along b": {"Fe1": 0.063, "Fe2": 0.063, "Ni1": 0.052, "Ni2": 0.015, "Ni3": 0.024, "Pt": 0.095}, "spins along c": {"Fe1": 0.047, "Fe2": 0.07, "Ni1": 0.063, "Ni2": 0.037, "Ni3": 0.053, "Pt": 0.085}}}, "ground_state": {"method": "r²SCAN", "program": "dft", "energy_above_hull_meV_per_atom": 0, "magnetic_order": "ferromagnetic"}, "notes_on_the_results": {"notes": ["Spin–orbit coupling is added to the collinear state by second variation. In r²SCAN the spin moments within atomic spheres are Fe1 3.09, Fe2 3.27, Ni1 0.89, Ni2 0.85, Ni3 0.88, Pt 0.38 μB. The magnetic atoms are taken to be those of Fe1, Fe2, Ni1, Ni2 and Ni3.", "The easiest direction is b. Spins along c cost 0.275 meV per magnetic atom more, and along a, the hardest, 0.525. The barrier between the first two is K = 2.65 MJ/m³, to within about 0.10 from the k-points and how they are summed.", "In meV per magnetic atom, the energy along c less that along b is made of +0.302 from spin–orbit coupling in second variation with smearing, −0.013 from removing the smearing and −0.014 from the dipolar fields between the atoms (without a sample's shape). Half the change in each element's spin–orbit energy is Fe −0.088, Ni −0.040, Pt +0.396. That splits what two elements cause together equally between them, and would add up to the first part if second order were exact.", "Orbital moments are means over a site's atoms, projected on orthogonalised (Löwdin) atomic orbitals, in second variation, and positive where parallel to the atom's spin.", "The dipolar part is summed over the spin density of the run without spin–orbit coupling. It leaves out each atom's field on itself, taking an atom to be all the points that lie nearest to it.", "In its projected form, r²SCAN sees the spin density only along the direction that is being tested, so a tilt of the spins away from that direction has no exchange field.", "The finest k-mesh has 3,920 points. The directions' energies are summed on it by tetrahedra, which have no smearing but converge more slowly with the k-mesh. The density, the spin and orbital moments and the elements' shares have a Gaussian smearing of 0.1 eV. The PAW data and the cutoff, of 627 eV, are the defaults of the DFT code."]}, "run_times": {"this_property": ["r²SCAN single point (8 atoms, 490 k-points, spin-polarised): 34 s on 4 vCPUs (Intel Xeon).", "NumPy and SciPy, dipolar sum over the spin density: 3 s on 4 vCPUs (Intel Xeon).", "r²SCAN single point with force-theorem magnetic anisotropy, continued from the converged state (8 atoms, 490 k-points, 3,920-point k-mesh for the non-self-consistent bands, spin-polarised): 5.1 min on 4 vCPUs (Intel Xeon).", "Together these used 23 vCPU-minutes."]}}